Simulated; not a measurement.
{"formula": "Ba3P2Se8", "space_group": "P-3m1", "property": "band gap under pressure", "method": {"name": "r²SCAN+rVV10, from cells of slightly less and more volume with the shape and atoms relaxed, at 0 K", "program": "dft", "known_error": "In our tests of r²SCAN on nine mostly stiff crystals without moments, the gap's dE/d ln V was on average 1.0 eV from the measured one and its dE/dP 7 meV per GPa, though a soft crystal's error per GPa can be many times that."}, "caution": "The crystal's structure or ground state is in some doubt; see the notes after the results.", "values": {"gap_slope_with_pressure_meV_per_GPa": -69.1, "gap_slope_with_log_volume_eV": 2.43, "least_direct_gap_slope_with_log_volume_eV": 2.41, "hydrostatic_bulk_modulus_GPa": 35.2}, "structure": {"cell": {"a": 6.94, "c": 9.024}, "sites": [["Ba", "1a", 0, 0, 0], ["Ba", "2d", "1/3", "2/3", 0.3751], ["P", "2d", "1/3", "2/3", 0.7847], ["Se", "2d", "1/3", "2/3", 0.0243], ["Se", "6i", 0.1648, 0.8352, 0.6893]], "relaxed_in": "r²SCAN+rVV10", "starting_structure": "a guess, made by putting other elements into another crystal's structure, and relaxing or resizing it with learned potentials"}, "ground_state": {"method": "r²SCAN+rVV10", "program": "dft", "energy_above_hull_meV_per_atom": 29, "band_gap_eV": 0.94, "magnetic_order": "none"}, "notes_on_the_results": {"notes": ["With 2% less and more volume (steps of 0.02 in ln V), and the shape and atoms relaxed, the pressure changes by +0.74 and −0.67 GPa, which is a bulk modulus of 35.2 GPa. Each 1% of volume changes a by 0.36% and c by 0.28%.", "The r²SCAN+rVV10 gap changes by −49 meV when squeezed and by +48 meV when stretched, so dE/d ln V is 2.43 eV and dE/dP is −69.1 meV per GPa.", "The least direct gap changes by −49 meV when squeezed and by +48 meV when stretched, so its dE/d ln V is 2.41 eV and its dE/dP is −68.6 meV per GPa.", "The remaining notes are on the crystal's structure and ground state.", "Another structure of this formula, one from the Materials Project in space group P2_1/c, lies 22 meV per atom below the crystal.", "At its size, the gap in r²SCAN+rVV10 is typically 20 to 40% too narrow, by our tests, and can be under half the real one."]}, "run_times": {"this_property": ["r²SCAN+rVV10 relaxation in a fixed cell, 5 runs (13 atoms, 108 k-points): from 9 s (1 step) to 17 s (6 steps) on 16 vCPUs (AMD EPYC), summing to 68 s.", "r²SCAN+rVV10 single point with band energies (13 atoms, 100 k-points, bands at 14 k-points): 8 s on 16 vCPUs (AMD EPYC).", "r²SCAN+rVV10 single point with band energies, 2 runs (13 atoms, 72 k-points, bands at 14 k-points): 13 to 16 s each on 4 vCPUs (AMD EPYC).", "Together these used 22 vCPU-minutes."]}}